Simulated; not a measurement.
{"formula": "CeOI2", "space_group": "R3m", "property": "effective masses", "method": {"name": "r²SCAN+rVV10 without spin–orbit coupling or phonons, as the bare bands' conductivity masses, averaged over each edge's carriers at 300 K", "program": "The DFT code and BoltzTraP2 26.3.1"}, "notes": ["A carrier's mass is the harmonic mean over directions.", "The distance to the next band is the least at one k-point, among the states within 0.1 eV of the edge.", "Spin–orbit coupling on its heavy atoms can change the masses markedly.", "Coordinates of k are in the reciprocal axes of the conventional cell.", "The remaining notes are on the crystal's structure and ground state.", "With spin–orbit coupling a gap in r²SCAN+rVV10 is usually too narrow, so it needn't be nearer the real one than the gap without."], "caution": "Some of these results are doubtful; see the notes after them.", "values": {"electron_mass_mₑ": 47, "electron_masses_by_direction_mₑ": {"in the ab plane": 48, "along c": 44}, "electron_density_of_states_mass_mₑ": 44, "effective_density_of_conduction_states_at_300_K_per_cm3": 7.4e+21, "conduction_bottom_at": "near k = (0.23, 0, 0.04)", "distance_to_the_next_conduction_band_eV": 0.08, "hole_mass_mₑ": 0.81, "hole_masses_by_direction_mₑ": {"in the ab plane": 0.6, "along c": 2.6}, "hole_density_of_states_mass_mₑ": 1.5, "effective_density_of_valence_states_at_300_K_per_cm3": 4.8e+19, "valence_top_at": "Γ", "distance_to_the_next_valence_band_eV": 0.0}, "structure": {"cell": {"a": 3.932, "c": 24.424}, "sites": [["Ce", "3a", 0, 0, 0], ["O", "3a", 0, 0, 0.3333], ["I", "3a", 0, 0, 0.57], ["I", "3a", 0, 0, 0.7633]], "relaxed_in": "r²SCAN+rVV10", "starting_structure": "a calculated one from the Alexandria database"}, "ground_state": {"method": "r²SCAN+rVV10", "program": "dft", "energy_above_hull_meV_per_atom": 30, "magnetic_order": "none"}, "notes_on_the_results": {"notes": ["The conduction band comes within 0.02 eV of its bottom at a point near k = (0.24, 0, 0.12) too.", "Two bands meet at the valence top, to within 5 meV.", "The conduction band may be cerium's 4f, which r²SCAN misplaces.", "The remaining notes are on the crystal's structure and ground state.", "The crystal's relaxation began in space group Cm with 4 atoms in the primitive cell, and ended within 0.03 Å of the higher symmetry of space group R3m.", "In r²SCAN+rVV10, a gap as narrow as this crystal's is often half the real one, or less.", "Spin–orbit coupling takes the ground state's density of states at the Fermi level from 0.00 to 0.76 per eV per atom."], "on_the_method": {"known_error": "We have no test on bands as narrow as its electrons', whose masses depend strongly on the functional, and whose real carriers often hop as small polarons."}}, "run_times": {"this_property": ["r²SCAN+rVV10 single point with band energies, 4 runs (4 atoms, 200 k-points): from 18 s (bands at 1 k-point) to 33 s (bands at 260 k-points) on 4 vCPUs (Intel Xeon), summing to 1.8 min.", "r²SCAN+rVV10 single point with band energies, 2 runs (4 atoms, 200 k-points, bands at 320 k-points): 9 to 12 s each on 16 vCPUs (Intel Xeon).", "BoltzTraP2, band interpolation and Boltzmann transport (4 atoms, 10 bands, 547 irreducible k-points): 25 s on 4 vCPUs (AMD EPYC).", "Together these used 14 vCPU-minutes."]}}